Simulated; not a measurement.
{"formula": "BaSO4", "space_group": "Pnma", "property": "band gap under pressure", "method": {"name": "r²SCAN, from cells of slightly less and more volume with the shape and atoms relaxed, at 0 K", "program": "dft", "known_error": "In our tests of r²SCAN on nine mostly stiff crystals without moments, the gap's dE/d ln V was on average 1.0 eV from the measured one and its dE/dP 7 meV per GPa, though a soft crystal's error per GPa can be many times that."}, "notes": ["The remaining notes are on the crystal's structure and ground state.", "The gap in r²SCAN is typically 20 to 30% too narrow, by our tests."], "caution": "The crystal's structure or ground state is in some doubt; see the notes after the results.", "structure": {"cell": {"a": 8.905, "b": 5.454, "c": 7.177}, "sites": [["Ba", "4c", 0.1845, 0.25, 0.1578], ["S", "4c", 0.0635, 0.25, 0.6906], ["O", "4c", 0.1851, 0.25, 0.5502], ["O", "4c", 0.4135, 0.25, 0.8941], ["O", "8d", 0.0807, 0.0291, 0.8115]], "relaxed_in": "r²SCAN", "starting_structure": "a measured one from the Crystallography Open Database"}, "values": {"gap_slope_with_pressure_meV_per_GPa": 103, "gap_slope_with_log_volume_eV": -6.01, "least_direct_gap_slope_with_log_volume_eV": -5.71, "hydrostatic_bulk_modulus_GPa": 58.4}, "measured": ["The measured bulk modulus is 58.6 GPa, at room temperature, by x-ray diffraction under pressure, on a powder (Santamaría-Pérez et al., Physical Review B, 2011).", "A bulk modulus that is fitted to volumes under pressure depends on how fast the fit lets it rise with pressure, and can be off by several per cent. At room temperature it also tends to lie below its value at 0 K.", "Measured: bulk modulus 54.5 GPa (barite, isotropic polycrystal average).", "Measured: bulk modulus 58.5 GPa (barite-type orthorhombic, powder, high-pressure x-ray diffraction).", "Measured: bulk modulus 54.5 GPa (barite)."], "ground_state": {"method": "r²SCAN", "program": "dft", "energy_above_hull_meV_per_atom": 0, "band_gap_eV": 7.02, "magnetic_order": "none"}, "notes_on_the_results": {"notes": ["With 2% less and more volume (steps of 0.02 in ln V), and the shape and atoms relaxed, the pressure changes by +1.23 and −1.11 GPa, which is a bulk modulus of 58.4 GPa. Each 1% of volume changes a by 0.26%, b by 0.41% and c by 0.33%.", "The r²SCAN gap changes by +120 meV when squeezed and by −121 meV when stretched, so dE/d ln V is −6.01 eV and dE/dP is 103.0 meV per GPa.", "The least direct gap changes by +113 meV when squeezed and by −115 meV when stretched, so its dE/d ln V is −5.71 eV and its dE/dP is 97.7 meV per GPa.", "The remaining notes are on the crystal's structure and ground state.", "Learned potentials relaxed some other structures of this formula and put them higher, and DFT didn't calculate them, so one may still be lower."]}, "run_times": {"this_property": ["r²SCAN relaxation in a fixed cell, 8 runs (24 atoms, 120 k-points): from 10 s (2 steps) to 21 s (5 steps) on 16 vCPUs (AMD EPYC), summing to 1.9 min.", "r²SCAN single point with band energies, 3 runs (24 atoms, 36 k-points): from 8 s (bands at 30 k-points) to 11 s (bands at 47 k-points) on 16 vCPUs (AMD EPYC), summing to 29 s.", "Together these used 38 vCPU-minutes."]}}